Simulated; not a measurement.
{"material": "amorphous Si₄₈B₃₀Al₂₂ oxynitride with 35% N", "family": "silicate glasses and oxynitrides", "design": {"base": "Si", "second": "Al", "second_percent": 22, "third": "B", "third_percent": 30, "fourth": null, "fourth_percent": 0, "nitrogen": 35}, "nominal_atomic_percent": {"Al": 8.87, "B": 12.09, "N": 20.89, "O": 38.8, "Si": 19.35}, "method": "One cell of this glass, which learned potentials quenched from the melt and DFT then relaxed. One cell's values scatter about the glass's. Springs kept the hot anions from pairing. So fast a quench leaves more disorder than a real glass has, and the composition may really crystallise or unmix. VASP then calculated the cells in r²SCAN+rVV10 at one k-point, without spin. A cell counts as relaxed if no force is over 0.15 eV/Å. A learned potential proposes how the ions follow a strain or a field, and directions in which it slides are pinned. That can leave one cell's modulus a fifth too high. The moduli are Voigt's averages, an upper bound. Neighbours are counted within 1.32 times the cation's usual distance to its three nearest anions, and their means are over the cations. The mean bond length averages each kind of bond's median. The formation energy is from the elements' crystals and molecules, whose runs had their own cutoff and k-meshes, with no correction. The electrons' responses are plain r²SCAN's. The spectrum is of independent electrons on a finer mesh, with the empty bands raised by HSE06's shift. Tauc's line is fitted where α is 30,000 to 200,000 per cm, and no gap is given where it ends well below the cells' lowest transitions. The index is at 633 nm, from ε∞ in a finite field, with that spectrum's dispersion.", "check_against_measurements": {"summary": "Against measurements on dense films and bulk glasses of oxides and oxynitrides, this method's mean error, and its root-mean-square error in a change, were: density 1% low and 5% (45 cases); Young's modulus 18% low and 21% (29 cases); index 1% high and 3% (34 cases); dielectric constant κ 3% low and 37% (76 cases); Tauc gap 13% low and 23% (31 cases, and 1 with no value). Over amorphous materials of all sorts, they were 1% high and 2% for 50 bond lengths, and 1% high and 13% for 53 coordination numbers. No formation energy or thermal conductivity was compared.", "properties": {"density": {"bar": "met", "least_change_taken_as_resolved": "12%"}, "Young's modulus": {"bar": "missed, with an error in a change of 21% (23% among films), against a bar of 11% and 64% for predicting no change", "least_change_taken_as_resolved": "26%"}, "refractive index": {"bar": "missed, with an error in a change of 4.1% among films, against a bar of 3.5% and 19% for predicting no change", "least_change_taken_as_resolved": "7%"}, "dielectric constant κ": {"bar": "missed, with an error in a change of 37% (45% among films), against a bar of 15% and 90% for predicting no change", "least_change_taken_as_resolved": "57%"}, "Tauc gap": {"bar": "missed, with an error in a change of 23%, against a bar of 9% and 39% for predicting no change", "least_change_taken_as_resolved": "26%"}, "mean bond length": {"bar": "missed, with an error in a change of 2.7% among films, against a bar of 2% and 22% for predicting no change", "least_change_taken_as_resolved": "4%"}, "mean coordination number": {"bar": "missed, with an error in a change of 13% (15% among films), against a bar of 10% and 69% for predicting no change", "least_change_taken_as_resolved": "17%"}}}, "atoms_in_the_cell": {"Al": 9, "B": 12, "N": 21, "O": 40, "Si": 20}, "density_g_per_cm3": 2.448, "youngs_modulus_gpa": 102.15, "mean_coordination": 3.78, "mean_bond_length_angstrom": 1.656, "formation_energy_ev_per_atom": -2.162, "bulk_modulus_gpa": 76.261, "shear_modulus_gpa": 40.004, "failures": [], "structure_from_the_learned_potential": {"cubic_cell_side_angstrom": 10.844, "positions_angstrom": {"Al": [[5.017, 0.178, 3.073], [10.791, 8.472, 8.23], [3.238, 8.344, 0.053], [6.091, 7.156, 0.622], [1.25, 6.257, 9.475], [1.905, 0.137, 9.735], [4.969, 10.116, 9.973], [2.436, 10.339, 3.628], [1.821, 6.751, 6.337]], "B": [[4.071, 8.048, 2.989], [0.792, 2.616, 3.239], [8.793, 7.354, 4.546], [8.552, 9.862, 4.319], [0.027, 6.324, 4.1], [4.314, 5.66, 2.215], [2.48, 8.439, 8.185], [7.935, 5.856, 1.977], [7.439, 3.648, 6.87], [10.377, 10.309, 10.213], [6.373, 10.129, 8.068], [2.818, 3.949, 6.163]], "N": [[7.622, 4.664, 5.867], [0.687, 7.2, 5.031], [2.227, 1.833, 9.161], [6.541, 0.882, 2.188], [7.274, 5.129, 3.033], [5.031, 6.985, 2.409], [9.407, 8.704, 4.488], [9.468, 6.037, 4.32], [9.742, 9.368, 9.513], [5.375, 6.001, 4.981], [4.029, 3.349, 5.525], [4.065, 9.449, 2.961], [2.729, 5.299, 5.781], [8.602, 0.425, 4.943], [1.606, 9.638, 8.293], [7.371, 7.297, 4.822], [0.275, 0.349, 10.838], [1.339, 10.003, 5.11], [6.143, 5.692, 10.213], [9.488, 0.666, 2.457], [1.747, 0.568, 2.229]], "O": [[2.969, 7.377, 3.52], [7.8, 2.332, 6.704], [2.588, 7.618, 9.39], [0.646, 6.114, 2.863], [0.123, 2.086, 4.311], [0.756, 1.008, 7.082], [0.872, 8.815, 2.941], [0.186, 2.59, 1.961], [5.048, 8.454, 10.813], [3.202, 10.074, 10.497], [7.385, 7.143, 1.952], [8.65, 5.56, 9.159], [5.487, 0.808, 10.546], [4.149, 5.293, 0.916], [5.855, 1.196, 5.398], [5.046, 10.141, 8.201], [1.663, 4.615, 9.682], [2.906, 7.962, 7.025], [7.593, 9.73, 3.327], [8.026, 7.609, 10.485], [4.11, 3.793, 9.626], [2.534, 2.879, 0.676], [2.178, 7.471, 1.075], [6.89, 3.994, 8.098], [10.373, 9.389, 6.836], [3.933, 4.82, 3.179], [0.655, 6.853, 7.872], [3.387, 1.153, 6.784], [1.909, 3.356, 6.975], [2.118, 2.946, 3.291], [8.725, 3.08, 3.969], [4.246, 1.571, 1.971], [5.885, 3.253, 0.664], [8.846, 5.489, 1.028], [3.744, 0.751, 4.269], [6.971, 9.656, 9.275], [10.652, 6.8, 10.34], [7.201, 10.557, 7.095], [6.679, 6.551, 7.583], [8.137, 10.026, 0.697]], "Si": [[6.732, 6.174, 5.993], [7.358, 0.935, 6.035], [9.42, 1.604, 3.965], [8.35, 4.628, 4.292], [7.94, 10.796, 2.115], [6.357, 6.559, 3.585], [2.656, 2.028, 2.026], [9.141, 6.315, 10.499], [8.197, 9.187, 10.182], [2.569, 3.305, 9.957], [5.639, 1.7, 1.003], [5.103, 4.453, 10.714], [0.293, 8.762, 4.571], [0.172, 0.943, 1.647], [0.889, 10.285, 6.714], [4.272, 1.678, 5.529], [1.636, 7.393, 2.585], [4.093, 4.952, 4.814], [7.048, 5.47, 8.783], [2.086, 1.847, 7.493]]}}, "structure_relaxed_by_dft": {"cubic_cell_side_angstrom": 10.822, "positions_angstrom": {"Al": [[5.024, 0.181, 3.082], [10.761, 8.454, 8.221], [3.25, 8.327, 0.057], [6.117, 7.158, 0.615], [1.266, 6.263, 9.471], [1.905, 0.149, 9.731], [4.968, 10.108, 9.973], [2.434, 10.289, 3.596], [1.811, 6.737, 6.331]], "B": [[4.093, 8.022, 2.977], [0.792, 2.618, 3.248], [8.796, 7.331, 4.527], [8.527, 9.823, 4.316], [0.035, 6.28, 4.085], [4.304, 5.645, 2.198], [2.483, 8.443, 8.165], [7.93, 5.824, 1.978], [7.405, 3.639, 6.866], [10.323, 10.308, 10.184], [6.324, 10.096, 8.045], [2.799, 3.949, 6.148]], "N": [[7.594, 4.653, 5.862], [0.691, 7.171, 5.005], [2.211, 1.842, 9.137], [6.538, 0.903, 2.202], [7.264, 5.098, 3.026], [5.039, 6.953, 2.382], [9.4, 8.681, 4.45], [9.457, 5.996, 4.314], [9.696, 9.368, 9.471], [5.365, 6.001, 4.968], [4.022, 3.344, 5.521], [4.085, 9.421, 2.942], [2.725, 5.298, 5.759], [8.58, 0.407, 4.945], [1.597, 9.634, 8.286], [7.376, 7.272, 4.806], [0.256, 0.356, 10.814], [1.356, 9.984, 5.102], [6.127, 5.693, 10.195], [9.478, 0.636, 2.473], [1.755, 0.566, 2.221]], "O": [[2.991, 7.336, 3.512], [7.767, 2.318, 6.708], [2.597, 7.609, 9.371], [0.652, 6.088, 2.841], [0.127, 2.077, 4.319], [0.712, 1.013, 7.066], [0.913, 8.8, 2.942], [0.19, 2.574, 1.965], [5.055, 8.45, 10.807], [3.2, 10.059, 10.489], [7.389, 7.127, 1.972], [8.635, 5.567, 9.128], [5.485, 0.829, 10.528], [4.107, 5.281, 0.9], [5.836, 1.186, 5.376], [4.997, 10.112, 8.192], [1.665, 4.62, 9.673], [2.89, 7.961, 6.999], [7.551, 9.705, 3.332], [7.997, 7.6, 10.476], [4.111, 3.787, 9.582], [2.551, 2.884, 0.676], [2.189, 7.449, 1.071], [6.851, 3.993, 8.091], [10.367, 9.347, 6.798], [3.961, 4.786, 3.165], [0.662, 6.844, 7.861], [3.341, 1.15, 6.755], [1.869, 3.357, 6.937], [2.12, 2.95, 3.292], [8.699, 3.048, 3.979], [4.246, 1.57, 1.981], [5.865, 3.273, 0.677], [8.834, 5.471, 1.013], [3.73, 0.739, 4.251], [6.929, 9.643, 9.261], [10.634, 6.822, 10.318], [7.151, 10.512, 7.064], [6.676, 6.561, 7.57], [8.109, 10.017, 0.698]], "Si": [[6.716, 6.175, 5.98], [7.336, 0.926, 6.024], [9.405, 1.582, 3.973], [8.327, 4.598, 4.29], [7.918, 10.772, 2.127], [6.361, 6.541, 3.564], [2.657, 2.027, 2.022], [9.129, 6.311, 10.474], [8.169, 9.182, 10.159], [2.569, 3.306, 9.935], [5.636, 1.716, 1.016], [5.08, 4.459, 10.685], [0.306, 8.745, 4.572], [0.175, 0.926, 1.644], [0.893, 10.272, 6.699], [4.248, 1.666, 5.509], [1.652, 7.36, 2.585], [4.088, 4.941, 4.8], [7.027, 5.47, 8.768], [2.047, 1.855, 7.473]]}}, "run_times": ["melt and quench on the learned potential PET-MAD-S 1.6 (with VASP's single points, to correct its pressure), 6 runs (97 to 102 atoms): 5,406 to 6,277 s each on 4 vCPUs (AMD EPYC).", "r²SCAN+rVV10 relaxation in VASP, 6 runs (97 to 102 atoms): 229 to 572 s each on 16 vCPUs (AMD EPYC).", "r²SCAN response to a field in VASP, 4 runs (97 to 102 atoms): 723 to 1,354 s each on 16 vCPUs (AMD EPYC, Intel Xeon).", "r²SCAN+rVV10 force constants in VASP, 4 runs (97 to 102 atoms): 238 to 685 s each on 16 vCPUs (AMD EPYC, Intel Xeon).", "r²SCAN+rVV10 elastic constants in VASP, 6 runs (97 to 102 atoms): 499 to 1,124 s each on 16 vCPUs (AMD EPYC, Intel Xeon).", "HSE06 levels in VASP, 4 runs (97 to 102 atoms): 102 to 168 s each on 16 vCPUs (AMD EPYC, Intel Xeon).", "r²SCAN optical spectrum in VASP, 4 runs (97 to 102 atoms): 252 to 519 s each on 16 vCPUs (AMD EPYC, Intel Xeon).", "r²SCAN response to a field in VASP (again, by damped steps, as the Born charges had missed their sum rule) (102 atoms): 1,699 s on 16 vCPUs (Intel Xeon)."]}